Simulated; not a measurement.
{"formula": "Sc3TiRu4", "space_group": "P4/mmm", "property": "Mössbauer parameters", "of": {"nucleus": "99Ru"}, "method": {"name": "r²SCAN", "program": "dft", "known_error": "In our tests its isomer shifts missed 11 measured ones by 0.06 mm/s on average, of a range of 1.9."}, "notes": ["The parameters are for atoms at rest. Velocities are for the γ ray of 89.4 keV. The coupling is eQVzz, for the excited level's tabulated quadrupole moment Q of +231 mb (Stone, IAEA, INDC(NDS)-0833, 2021). A site's number counts its element's sites in the structure's order.", "The isomer shift is against Ru metal, from the density at the nucleus by a straight line that is fitted to the measured shifts of 11 sites. Four of those are complex ions, which we calculated in salts of our own choice. We haven't compared this nucleus's calculated couplings with measured ones."], "structure": {"cell": {"a": 3.15, "c": 12.717}, "sites": [["Sc", "1a", 0, 0, 0], ["Sc", "2g", 0, 0, 0.2525], ["Ti", "1b", 0, 0, 0.5], ["Ru", "2h", 0.5, 0.5, 0.1273], ["Ru", "2h", 0.5, 0.5, 0.3847]], "relaxed_in": "r²SCAN", "starting_structure": "a guess, made by putting other elements into another crystal's structure, and relaxing or resizing it with learned potentials"}, "values": {"sites": {"Ru1": {"isomer_shift_mm_per_s": -0.09, "quadrupole_coupling_mm_per_s": 0.05, "Vzz_1e21_V_per_m2": 0.62, "asymmetry": 0, "Vzz_axis": "along c"}, "Ru2": {"isomer_shift_mm_per_s": -0.06, "quadrupole_coupling_mm_per_s": 0.01, "Vzz_1e21_V_per_m2": 0.117, "asymmetry": 0, "Vzz_axis": "along c (towards a neighbouring Ru)"}}, "mean_isomer_shift_mm_per_s": -0.08}, "ground_state": {"method": "r²SCAN", "program": "dft", "energy_above_hull_meV_per_atom": 4, "magnetic_order": "none"}, "notes_on_the_results": {"notes": ["At Ru1, a coarser mesh of k-points changes the quadrupole coupling by 0.01 mm/s.", "By Löwdin's projections, Ru1's d orbitals hold 7.63 electrons, and dxy + dx²−y² − (dxz + dyz)/2 − dz² is 0.00, with z along the axis of Vzz; Ru2's d orbitals hold 7.52 electrons, and dxy + dx²−y² − (dxz + dyz)/2 − dz² is −0.02, with z along the axis of Vzz. These counts move charge from anions to cations, so they compare only between sites with like neighbours, and to about 0.03 electron. A positive imbalance makes Vzz more positive, but uneven p orbitals, which aren't counted, often outweigh it."]}, "run_times": {"this_property": ["r²SCAN single point with electric field gradients (8 atoms, 3,240 k-points): 14 s on 16 vCPUs (AMD EPYC).", "r²SCAN single point with electric field gradients (8 atoms, 1,452 k-points): 27 s on 4 vCPUs (AMD EPYC).", "r²SCAN single point (8 atoms, 676 k-points): 21 s on 4 vCPUs (AMD EPYC).", "Together these used 6.9 vCPU-minutes."]}}